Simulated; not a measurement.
{"material": "Ag(001) on CoSi(001) (FeSi structure)", "family": "metal films on silicides and a germanide", "design": {"metal": "Ag(001)", "substrate": "CoSi(001)"}, "interface": "Ag(001) on CoSi(001) (FeSi structure)", "metal_structure": "fcc", "model": "A clean film on a clean face, at 0 K. It is strained to a common cell with at least six of its atoms to a layer, and never to a smaller one or a multiple of that, even where the two lattices match, so it usually meets the face at many different sites. The work of adhesion is the work to part them, or twice the metal's surface energy if that is less. The contact angle follows from it by the Young–Dupré equation.", "method": "r²SCAN+rVV10 with PAW at 450 eV, in the DFT code. The learned potential PET-MAD searched for the face's reconstruction and the film's placing, and DFT relaxed the lowest that it found, with the ceramic's lower half held and the film's outer layers rigid. There is no dipole correction. Each material's crystal and surface energy, and an insulator's band edges, were calculated once beforehand, and aren't among this design's timed runs.", "check_against_measurements": {"summary": "No measurement of wetting was found for these crystals, so the values are unchecked. On insulating oxides and halides, the same method's changes were 0.73 J/m² off, against 0.84 for predicting none.", "properties": {}}, "work_of_adhesion_J_per_m2": 2.19, "work_to_part_J_per_m2": 2.19, "work_to_part_before_sides_relax_J_per_m2": 2.3, "work_to_part_by_PET_MAD_J_per_m2": 1.74, "given_back_as_sides_relax_J_per_m2": {"film": 0.09, "ceramic": 0.03}, "contact_angle_degrees": 46, "metal_surface_energy_J_per_m2": 1.29, "ceramic_surface_energy_mean_of_both_faces_J_per_m2": 2.4, "first_layer_above_highest_ceramic_atom_angstrom": 2.04, "first_layer_to_nearest_ceramic_atom": {"Ag–Co": {"least_angstrom": 2.5, "mean_angstrom": 2.75, "film_atoms": 9, "film_atoms_near_the_least": 6, "near_means_within_angstrom": 0.35}, "Ag–Si": {"least_angstrom": 2.45, "mean_angstrom": 2.71, "film_atoms": 9, "film_atoms_near_the_least": 7, "near_means_within_angstrom": 0.35}}, "in_the_top_angstrom_of_a_cell_of_the_bare_face": "2 Si and 2 Co", "area_angstrom2": 76.6, "film_principal_strains": [0.0123, 0.0123], "angle_as_laid_between_film_shortest_in_plane_bond_and_face_shortest_repeat_degrees": 0.0, "k_mesh": [3, 3, 1], "crystals": ["CoSi is indexed in P213, with a = 4.376 Å, as DFT relaxed it. It started from the Crystallography Open Database's entry 1010036, which PET-MAD relaxed first."], "structure_relaxed_by_PET_MAD": {"cell_angstrom": [[8.751, 0.0, 0.0], [0.0, 8.751, 0.0], [0.0, 0.0, 26.6]], "elements": ["Co", "Co", "Co", "Co", "Si", "Si", "Si", "Si", "Si", "Si", "Si", "Si", "Co", "Co", "Co", "Co", "Co", "Co", "Co", "Co", "Si", "Si", "Si", "Si", "Si", "Si", "Si", "Si", "Co", "Co", "Co", "Co", "Co", "Co", "Co", "Co", "Si", "Si", "Si", "Si", "Si", "Si", "Si", "Si", "Co", "Co", "Co", "Co", "Co", "Co", "Co", "Co", "Si", "Si", "Si", "Si", "Si", "Si", "Si", "Si", "Co", "Co", "Co", "Co", "Ag", "Ag", "Ag", "Ag", "Ag", "Ag", "Ag", "Ag", "Ag", "Ag", "Ag", "Ag", "Ag", "Ag", "Ag", "Ag", "Ag", "Ag", "Ag", "Ag", "Ag", "Ag", "Ag", "Ag", "Ag", "Ag", "Ag", "Ag", "Ag", "Ag", "Ag", "Ag", "Ag", "Ag", "Ag", "Ag"], "positions_angstrom": [[3.882, 2.608, 5.547], [3.882, 6.984, 5.547], [8.257, 2.608, 5.547], [8.257, 6.984, 5.547], [1.685, 1.8, 5.5], [1.685, 6.176, 5.5], [6.061, 1.8, 5.5], [6.061, 6.176, 5.5], [3.946, 0.416, 6.126], [3.946, 4.792, 6.126], [8.322, 0.416, 6.126], [8.322, 4.792, 6.126], [1.721, 3.952, 6.346], [1.721, 8.328, 6.346], [6.097, 3.952, 6.346], [6.097, 8.328, 6.346], [2.627, 1.715, 7.622], [2.627, 6.091, 7.622], [7.002, 1.715, 7.622], [7.002, 6.091, 7.622], [0.401, 2.591, 7.635], [0.401, 6.967, 7.635], [4.776, 2.591, 7.635], [4.776, 6.967, 7.635], [2.598, 3.966, 8.458], [2.598, 8.342, 8.458], [6.973, 3.966, 8.458], [6.973, 8.342, 8.458], [0.456, 0.456, 8.503], [0.456, 4.831, 8.503], [4.831, 0.456, 8.503], [4.831, 4.831, 8.503], [3.911, 2.648, 9.758], [3.909, 7.028, 9.766], [8.292, 2.646, 9.765], [8.288, 7.025, 9.773], [1.768, 1.766, 9.835], [1.765, 6.146, 9.846], [6.154, 1.762, 9.833], [6.148, 6.143, 9.842], [3.968, 0.404, 10.642], [3.971, 4.79, 10.637], [8.362, 0.391, 10.684], [8.358, 4.777, 10.668], [1.74, 3.894, 10.682], [1.723, 8.263, 10.704], [6.123, 3.895, 10.663], [6.113, 8.262, 10.676], [2.643, 1.749, 11.936], [2.652, 6.127, 11.955], [7.037, 1.742, 11.937], [7.037, 6.125, 11.956], [0.424, 2.583, 12.11], [0.428, 6.972, 12.215], [4.792, 2.606, 12.077], [4.804, 6.983, 12.204], [2.705, 3.972, 12.814], [2.713, 8.341, 12.814], [6.999, 3.977, 12.831], [7.004, 8.343, 12.829], [0.487, 0.431, 12.882], [0.478, 4.749, 12.802], [4.859, 0.464, 12.738], [4.853, 4.783, 12.736], [10.8, 5.576, 14.805], [10.713, 2.443, 14.698], [10.689, 8.405, 15.142], [7.727, 5.577, 14.825], [7.876, 2.471, 14.684], [7.833, 8.423, 15.143], [13.639, 5.626, 15.1], [13.683, 2.668, 14.736], [13.639, 8.442, 15.142], [12.154, 6.967, 17.081], [12.156, 4.041, 16.944], [12.187, 1.224, 17.004], [9.262, 6.89, 17.036], [9.27, 4.048, 16.847], [9.268, 1.214, 17.024], [6.374, 6.973, 17.08], [6.376, 4.05, 16.958], [6.348, 1.232, 17.002], [10.725, 5.531, 19.062], [10.725, 2.614, 19.062], [10.725, 8.448, 19.062], [7.808, 5.531, 19.062], [7.808, 2.614, 19.062], [7.808, 8.448, 19.062], [13.642, 5.531, 19.062], [13.642, 2.614, 19.062], [13.642, 8.448, 19.062], [12.184, 6.989, 21.1], [12.184, 4.072, 21.1], [12.184, 1.155, 21.1], [9.266, 6.989, 21.1], [9.266, 4.072, 21.1], [9.266, 1.155, 21.1], [6.349, 6.989, 21.1], [6.349, 4.072, 21.1], [6.349, 1.155, 21.1]]}, "structure_relaxed_by_DFT": {"cell_angstrom": [[8.751, 0.0, 0.0], [0.0, 8.751, 0.0], [0.0, 0.0, 26.6]], "elements": ["Co", "Co", "Co", "Co", "Si", "Si", "Si", "Si", "Si", "Si", "Si", "Si", "Co", "Co", "Co", "Co", "Co", "Co", "Co", "Co", "Si", "Si", "Si", "Si", "Si", "Si", "Si", "Si", "Co", "Co", "Co", "Co", "Co", "Co", "Co", "Co", "Si", "Si", "Si", "Si", "Si", "Si", "Si", "Si", "Co", "Co", "Co", "Co", "Co", "Co", "Co", "Co", "Si", "Si", "Si", "Si", "Si", "Si", "Si", "Si", "Co", "Co", "Co", "Co", "Ag", "Ag", "Ag", "Ag", "Ag", "Ag", "Ag", "Ag", "Ag", "Ag", "Ag", "Ag", "Ag", "Ag", "Ag", "Ag", "Ag", "Ag", "Ag", "Ag", "Ag", "Ag", "Ag", "Ag", "Ag", "Ag", "Ag", "Ag", "Ag", "Ag", "Ag", "Ag", "Ag", "Ag", "Ag", "Ag"], "positions_angstrom": [[3.882, 2.608, 5.547], [3.882, 6.984, 5.547], [8.257, 2.608, 5.547], [8.257, 6.984, 5.547], [1.685, 1.8, 5.5], [1.685, 6.176, 5.5], [6.061, 1.8, 5.5], [6.061, 6.176, 5.5], [3.946, 0.416, 6.126], [3.946, 4.792, 6.126], [8.322, 0.416, 6.126], [8.322, 4.792, 6.126], [1.721, 3.952, 6.346], [1.721, 8.328, 6.346], [6.097, 3.952, 6.346], [6.097, 8.328, 6.346], [2.627, 1.715, 7.622], [2.627, 6.091, 7.622], [7.002, 1.715, 7.622], [7.002, 6.091, 7.622], [0.401, 2.591, 7.635], [0.401, 6.967, 7.635], [4.776, 2.591, 7.635], [4.776, 6.967, 7.635], [2.598, 3.966, 8.458], [2.598, 8.342, 8.458], [6.973, 3.966, 8.458], [6.973, 8.342, 8.458], [0.456, 0.456, 8.503], [0.456, 4.831, 8.503], [4.831, 0.456, 8.503], [4.831, 4.831, 8.503], [3.911, 2.644, 9.777], [3.913, 7.024, 9.788], [8.295, 2.64, 9.782], [8.294, 7.021, 9.793], [1.767, 1.769, 9.844], [1.764, 6.151, 9.851], [6.152, 1.765, 9.839], [6.147, 6.146, 9.847], [3.966, 0.407, 10.64], [3.971, 4.788, 10.639], [8.36, 0.396, 10.684], [8.356, 4.772, 10.668], [1.747, 3.905, 10.685], [1.73, 8.28, 10.702], [6.13, 3.902, 10.663], [6.123, 8.274, 10.671], [2.648, 1.758, 11.954], [2.656, 6.133, 11.963], [7.04, 1.75, 11.948], [7.041, 6.134, 11.961], [0.43, 2.576, 12.105], [0.427, 6.967, 12.181], [4.797, 2.605, 12.075], [4.808, 6.981, 12.178], [2.726, 3.979, 12.797], [2.732, 8.347, 12.79], [7.031, 3.978, 12.799], [7.023, 8.347, 12.8], [0.499, 0.422, 12.878], [0.503, 4.748, 12.792], [4.882, 0.461, 12.723], [4.882, 4.78, 12.73], [10.795, 5.597, 14.798], [10.654, 2.504, 14.711], [10.704, 8.44, 15.114], [7.739, 5.555, 14.809], [7.824, 2.461, 14.704], [7.842, 8.416, 15.112], [13.64, 5.589, 15.097], [13.653, 2.599, 14.755], [13.649, 8.406, 15.117], [12.153, 6.962, 17.018], [12.144, 4.029, 16.872], [12.197, 1.22, 16.929], [9.272, 6.884, 16.946], [9.267, 4.051, 16.764], [9.267, 1.214, 16.955], [6.387, 6.953, 17.014], [6.38, 4.022, 16.876], [6.341, 1.208, 16.933], [10.728, 5.522, 18.94], [10.728, 2.605, 18.94], [10.728, 8.439, 18.94], [7.811, 5.522, 18.94], [7.811, 2.605, 18.94], [7.811, 8.439, 18.94], [13.646, 5.522, 18.94], [13.646, 2.605, 18.94], [13.646, 8.439, 18.94], [12.187, 6.98, 20.978], [12.187, 4.063, 20.978], [12.187, 1.146, 20.978], [9.27, 6.98, 20.978], [9.27, 4.063, 20.978], [9.27, 1.146, 20.978], [6.353, 6.98, 20.978], [6.353, 4.063, 20.978], [6.353, 1.146, 20.978]]}, "run_times": ["search of a film's placings with PET-MAD (100 atoms): 85 s on 16 vCPUs (AMD EPYC).", "r²SCAN+rVV10 relaxation of a slab, 5 runs (36 to 100 atoms): 34 to 308 s each on 16 vCPUs (AMD EPYC, Intel Xeon)."]}